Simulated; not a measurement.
{"material": "amorphous SiO₂/largely crystalline HfO₂ with an oxide layer of 50% Al and 50% Ca", "family": "dipole layers between amorphous silica and largely crystalline hafnia", "design": {"dopant": "Ca", "codopant": "Al", "share": 50}, "added_cations_1e14_per_cm2": {"Al": 3.63, "Ca": 3.63}, "method": "Learned potentials made this structure. NEP89 quenched the two films, and PET-MAD relaxed them, and then, with every mass set to 25 u, melted the middle of the stack at 5000 K, held it at 3200 K for 4.5 ps, cooled it to 1400 K in 9 ps and then to 100 K, and relaxed it. r²SCAN at 500 eV (PAW, Γ point, dipole correction) then relaxed it for up to 12 steps, towards 0.12 eV/Å. Atoms tagged 0 stayed where the potentials put them, and those tagged 2 moved as one body. The undoped stacks' and crystalline oxides' values were calculated beforehand in the DFT code, with the same PAW files. A threshold shift is the vacuum step of a blank, which is the same stack with a layer of HfO₂, less this stack's.", "check_against_measurements": "This method missed its check: for six elements, differences between mean shifts were 0.32 V off, where 0.25 was allowed and predicting no change gives 0.44. That supports a large change's direction, and not its size. The other quantities are unchecked. Measured with Al alone, in other stacks: +40 mV for each 10¹⁴/cm² (Suarez-Segovia et al., IEEE Electron Device Letters), and +0.12 V for 0.56 nm of its oxide (Zheng et al., IEEE Transactions on Electron Devices, 2022). No measured shift was compared for Ca.", "limits": "There is no silicon channel, gate metal or fixed charge, and the layer was put at the interface by hand. The potentials have no explicit long-range electrostatics. PET-MAD's energies favour large dipoles more than r²SCAN's do, so it probably exaggerates differences between layers. The slab's free faces can set its gap. The melt's height is fixed by an assumed volume for each oxide, which the added thickness mostly repeats.", "note": "This is one small glass. Its step scatters from glass to glass by 0.6 to 1.2 V, depending on the layer, so only the mean of many is a prediction. A state's shares are as the DFT code divides it among the atoms, and another division would give other shares.", "zero_of_the_shifts": "The blank only adds HfO₂ to HfO₂, which should shift nothing, yet its vacuum step lies 0.26 ± 0.05 V from that of the stack with no layer, for an unknown cause. So the zero of these shifts is unsure by about that much, and those from the blank were mostly more negative than the measured ones.", "threshold_shift_of_all_cells_V": {"mean": -0.407, "standard_error": 0.08, "cells": 128, "mean_from_the_stack_with_no_layer": -0.143}, "r2SCAN": {"vacuum_step_hafnia_less_silica_eV": -0.725, "slab_gap_eV": 4.374, "highest_filled_state_shares": {"O": 0.95, "Si": 0.0, "Hf": 0.05, "Al": 0.0, "Ca": 0.0}, "lowest_empty_state_shares": {"O": 0.41, "Si": 0.0, "Hf": 0.58, "Al": 0.0, "Ca": 0.01}, "threshold_shift_V": -0.657, "largest_force_left_eV_per_angstrom": 0.092, "dopants": {"Al": {"effective_coordination_number": 4.17, "oxygen_bond_angstrom": 1.781, "share_of_its_oxygens_on_Si": 0.44, "share_of_its_oxygens_on_Hf": 0.56}, "Ca": {"effective_coordination_number": 4.75, "oxygen_bond_angstrom": 2.358, "share_of_its_oxygens_on_Si": 0.7, "share_of_its_oxygens_on_Hf": 0.35}}, "Si_O_Si_bridges": 43, "oxygens_on_one_Si": 11, "O_O_bonds": 0}, "structure_from_the_learned_potentials": {"cell_angstrom": [10.5, 10.5, 29.0], "elements": "O O O O O O O O Si O Si O O O Si O Si O O Si O Si O O Si Si Si O O O Si O O O Si O Si O O O Si O O O O O O O O Si Si Si Si O Si O O O O Si O O Si O Si O Si O O O Si Si Hf O O Hf Hf O O O O Hf O O O O O Hf O Hf O O O O Hf O O Hf O Hf O Hf O O O O O O Hf O O O O Hf Hf Hf O Hf O O Hf O O O Hf O Hf O O O Hf Hf O O Hf O Hf O O O Hf O Hf O O Al Ca O O O Al Al O Ca Ca Ca O O O O O Al", "tags": "001010101101101100101000000111100101010101101000101000101111001110101011212122221212212111121121211212122211222212112122112122122122112111121211111111111111111111", "positions_angstrom": [[5.346, 7.885, 5.739], [6.791, 5.822, 6.14], [7.092, 0.419, 10.757], [0.037, 2.566, 6.955], [7.015, 6.23, 12.648], [3.437, 4.273, 8.374], [7.536, 3.579, 12.279], [1.665, 0.792, 5.987], [3.881, 8.38, 11.853], [9.135, 9.719, 9.702], [1.586, 2.216, 6.749], [7.259, 5.058, 10.154], [0.184, 8.534, 11.434], [2.336, 8.826, 7.486], [7.544, 9.991, 9.478], [1.503, 3.487, 9.882], [7.77, 0.373, 6.588], [4.191, 5.452, 6.116], [3.912, 2.514, 12.948], [1.474, 7.513, 7.962], [0.803, 0.809, 16.689], [8.383, 5.905, 6.409], [7.542, 0.557, 8.183], [5.347, 9.317, 7.936], [9.937, 8.491, 6.199], [5.214, 8.133, 9.05], [2.143, 9.734, 6.124], [0.127, 3.419, 12.299], [4.798, 7.53, 12.89], [4.233, 8.016, 10.275], [10.076, 9.967, 11.017], [5.153, 6.782, 8.135], [8.458, 3.424, 8.275], [3.326, 1.545, 15.475], [2.932, 2.97, 9.189], [3.754, 9.914, 12.05], [5.375, 6.476, 6.538], [6.995, 1.032, 13.328], [8.534, 5.994, 8.034], [2.464, 7.543, 12.084], [9.028, 3.075, 6.777], [9.015, 2.855, 14.428], [9.782, 4.461, 10.13], [8.937, 9.77, 6.289], [0.6, 5.939, 11.6], [9.098, 7.178, 5.663], [3.725, 9.862, 5.683], [1.899, 6.135, 7.182], [6.989, 8.902, 12.531], [8.52, 4.809, 9.145], [6.374, 7.605, 13.31], [2.922, 4.879, 6.943], [5.168, 9.394, 6.307], [10.449, 7.977, 7.654], [7.451, 10.423, 12.323], [0.84, 8.941, 5.42], [6.755, 8.558, 9.594], [0.576, 0.686, 10.852], [9.094, 10.485, 12.23], [0.839, 4.368, 11.1], [6.382, 10.398, 5.874], [2.355, 1.893, 8.136], [1.194, 7.346, 11.095], [3.907, 2.626, 10.406], [3.899, 3.6, 11.769], [8.192, 1.866, 6.08], [1.786, 1.14, 15.376], [2.261, 3.598, 6.151], [1.608, 7.27, 9.542], [8.988, 4.465, 5.925], [10.468, 3.358, 13.976], [6.763, 4.894, 11.727], [4.011, 2.395, 23.155], [6.509, 7.865, 14.892], [2.722, 4.148, 23.525], [5.727, 7.548, 18.266], [1.345, 4.146, 22.055], [0.223, 9.397, 21.758], [8.003, 5.89, 21.564], [7.997, 9.392, 21.564], [4.871, 9.418, 18.073], [4.007, 9.395, 23.155], [8.778, 9.467, 15.065], [5.476, 5.896, 21.757], [5.161, 7.645, 23.576], [4.682, 2.938, 17.224], [2.749, 9.395, 21.572], [5.885, 4.194, 18.328], [9.428, 7.65, 19.651], [3.24, 4.379, 16.882], [4.138, 4.091, 19.469], [7.967, 7.644, 23.516], [1.971, 5.818, 17.737], [6.872, 0.502, 19.628], [1.344, 7.648, 22.056], [9.378, 3.861, 19.116], [2.716, 0.645, 23.526], [3.337, 9.542, 19.433], [1.555, 7.377, 19.908], [4.013, 5.895, 23.153], [7.053, 5.841, 18.08], [6.596, 4.146, 22.05], [9.715, 6.035, 17.783], [10.408, 7.648, 23.58], [5.163, 4.145, 23.577], [2.719, 7.648, 23.528], [3.409, 4.37, 14.97], [1.641, 4.227, 20.036], [9.256, 9.395, 23.147], [2.753, 5.899, 21.571], [0.225, 2.397, 21.759], [5.472, 9.397, 21.76], [7.356, 8.649, 17.549], [9.258, 2.396, 23.148], [5.639, 0.943, 17.803], [0.063, 9.418, 15.699], [5.159, 0.646, 23.579], [2.672, 2.553, 19.446], [7.966, 0.648, 23.512], [10.406, 0.646, 23.576], [0.54, 7.458, 18.084], [1.925, 3.063, 17.626], [7.969, 4.148, 23.525], [6.826, 7.775, 19.915], [6.589, 0.647, 22.047], [7.999, 2.404, 21.564], [8.313, 9.274, 19.254], [0.228, 5.898, 21.764], [10.41, 4.144, 23.578], [4.037, 1.001, 19.195], [1.342, 0.646, 22.054], [9.257, 5.894, 23.15], [7.063, 2.508, 17.95], [6.006, 3.179, 14.776], [6.592, 7.647, 22.046], [9.958, 9.287, 17.739], [2.97, 5.902, 19.536], [1.885, 9.336, 18.169], [1.546, 0.785, 19.823], [2.751, 2.393, 21.573], [8.554, 5.759, 19.408], [5.473, 2.397, 21.759], [8.288, 2.266, 19.518], [9.478, 0.67, 19.192], [2.499, 4.45, 11.903], [0.571, 0.137, 18.412], [10.435, 4.157, 17.033], [0.426, 4.678, 14.752], [4.147, 7.588, 19.616], [1.074, 2.209, 14.364], [7.342, 2.667, 13.853], [7.226, 9.221, 15.803], [1.525, 10.258, 14.525], [9.095, 2.295, 10.941], [2.087, 5.864, 13.815], [2.252, 0.865, 12.423], [6.945, 4.099, 20.014], [0.772, 7.663, 16.019], [4.589, 5.797, 17.659], [5.149, 4.617, 11.704], [6.356, 0.192, 16.199], [4.339, 2.802, 14.647]]}, "structure_after_r2SCAN": {"cell_angstrom": [10.5, 10.5, 29.0], "elements": "O O O O O O O O Si O Si O O O Si O Si O O Si O Si O O Si Si Si O O O Si O O O Si O Si O O O Si O O O O O O O O Si Si Si Si O Si O O O O Si O O Si O Si O Si O O O Si Si Hf O O Hf Hf O O O O Hf O O O O O Hf O Hf O O O O Hf O O Hf O Hf O Hf O O O O O O Hf O O O O Hf Hf Hf O Hf O O Hf O O O Hf O Hf O O O Hf Hf O O Hf O Hf O O O Hf O Hf O O Al Ca O O O Al Al O Ca Ca Ca O O O O O Al", "tags": "001010101101101100101000000111100101010101101000101000101111001110101011212122221212212111121121211212122211222212112122112122122122112111121211111111111111111111", "positions_angstrom": [[5.346, 7.885, 5.739], [6.791, 5.822, 6.14], [7.071, 0.4, 10.729], [0.037, 2.566, 6.955], [7.101, 6.22, 12.572], [3.437, 4.273, 8.374], [7.595, 3.566, 12.278], [1.665, 0.792, 5.987], [3.979, 8.336, 11.873], [9.129, 9.678, 9.686], [1.586, 2.216, 6.749], [7.252, 5.022, 10.129], [0.24, 8.536, 11.424], [2.336, 8.826, 7.486], [7.545, 9.976, 9.462], [1.511, 3.462, 9.875], [7.77, 0.373, 6.588], [4.191, 5.452, 6.116], [4.082, 2.397, 12.714], [1.474, 7.513, 7.962], [1.348, 0.545, 16.52], [8.383, 5.905, 6.409], [7.542, 0.557, 8.183], [5.347, 9.317, 7.936], [9.937, 8.491, 6.199], [5.214, 8.133, 9.05], [2.143, 9.734, 6.124], [0.229, 3.344, 12.247], [4.902, 7.547, 12.966], [4.299, 7.905, 10.308], [10.098, 9.947, 10.973], [5.153, 6.782, 8.135], [8.458, 3.424, 8.275], [3.685, 1.401, 15.226], [2.932, 2.97, 9.189], [3.911, 9.887, 11.95], [5.375, 6.476, 6.538], [7.007, 1.043, 13.288], [8.534, 5.994, 8.034], [2.534, 7.546, 12.109], [9.028, 3.075, 6.777], [9.19, 2.69, 14.31], [9.796, 4.481, 10.124], [8.937, 9.77, 6.289], [0.671, 5.927, 11.583], [9.098, 7.178, 5.663], [3.725, 9.862, 5.683], [1.899, 6.135, 7.182], [7.079, 8.901, 12.534], [8.52, 4.809, 9.145], [6.511, 7.572, 13.294], [2.922, 4.879, 6.943], [5.168, 9.394, 6.307], [10.449, 7.977, 7.654], [7.472, 10.434, 12.28], [0.84, 8.941, 5.42], [6.764, 8.541, 9.571], [0.6, 0.657, 10.749], [9.114, 10.53, 12.156], [0.908, 4.361, 11.107], [6.382, 10.398, 5.874], [2.355, 1.893, 8.136], [1.262, 7.344, 11.11], [3.989, 2.623, 10.31], [3.976, 3.599, 11.663], [8.192, 1.866, 6.08], [2.149, 0.974, 15.149], [2.261, 3.598, 6.151], [1.651, 7.282, 9.543], [8.988, 4.465, 5.925], [10.648, 3.22, 13.917], [6.822, 4.869, 11.708], [4.946, 2.031, 22.928], [6.844, 7.713, 14.863], [3.657, 3.784, 23.298], [6.563, 7.158, 18.037], [2.28, 3.783, 21.828], [1.158, 9.034, 21.531], [8.938, 5.526, 21.337], [8.932, 9.028, 21.337], [5.64, 9.005, 17.83], [4.942, 9.031, 22.928], [9.386, 9.034, 14.868], [6.411, 5.532, 21.53], [6.097, 7.281, 23.349], [5.302, 2.388, 17.437], [3.684, 9.032, 21.345], [6.695, 3.799, 18.176], [10.351, 7.322, 19.457], [4.025, 4.009, 16.662], [5.097, 3.809, 19.466], [8.902, 7.28, 23.289], [2.785, 5.46, 17.486], [7.758, 0.142, 19.473], [2.28, 7.284, 21.83], [10.223, 3.554, 18.915], [3.652, 0.282, 23.3], [4.122, 9.065, 19.203], [2.52, 7.112, 19.648], [4.948, 5.531, 22.926], [7.856, 5.453, 17.826], [7.531, 3.783, 21.823], [10.54, 5.748, 17.577], [11.343, 7.284, 23.353], [6.098, 3.782, 23.35], [3.654, 7.284, 23.301], [3.663, 4.163, 14.792], [2.582, 3.853, 19.801], [10.191, 9.031, 22.921], [3.688, 5.535, 21.344], [1.16, 2.034, 21.532], [6.407, 9.034, 21.533], [8.139, 8.361, 17.37], [10.193, 2.033, 22.921], [6.458, 0.538, 17.763], [0.662, 9.093, 15.511], [6.094, 0.283, 23.352], [3.714, 2.163, 19.196], [8.901, 0.284, 23.286], [11.341, 0.282, 23.35], [1.391, 7.146, 17.881], [2.742, 2.732, 17.485], [8.904, 3.785, 23.298], [7.763, 7.339, 19.666], [7.524, 0.283, 21.82], [8.935, 2.04, 21.338], [9.176, 8.923, 19.07], [1.163, 5.534, 21.537], [11.345, 3.781, 23.352], [4.935, 0.465, 19.218], [2.278, 0.283, 21.828], [10.192, 5.53, 22.924], [7.872, 2.146, 17.762], [6.155, 3.132, 14.812], [7.527, 7.283, 21.82], [10.741, 8.936, 17.54], [3.84, 5.495, 19.322], [2.668, 9.029, 17.881], [2.42, 0.458, 19.572], [3.686, 2.029, 21.346], [9.355, 5.473, 19.174], [6.408, 2.034, 21.532], [9.166, 1.948, 19.294], [10.325, 0.324, 19.019], [2.577, 4.416, 11.852], [1.391, -0.166, 18.21], [11.314, 3.849, 16.949], [0.63, 4.525, 14.683], [5.07, 7.167, 19.413], [1.291, 2.076, 14.284], [7.503, 2.627, 13.84], [7.845, 8.95, 15.666], [1.886, 10.137, 14.238], [9.179, 2.284, 10.873], [2.267, 5.865, 13.995], [2.381, 0.823, 12.171], [7.847, 3.762, 19.787], [1.535, 7.369, 15.721], [5.383, 5.362, 17.454], [5.207, 4.626, 11.692], [7.091, -0.038, 16.049], [4.58, 2.616, 14.331]]}, "run_times": ["melt and quench of 2 cells with the learned potential PET-MAD, 64 runs (162 atoms): 1,917 to 4,628 s each on 4 vCPUs (AMD EPYC, Intel Xeon).", "r²SCAN relaxation, 128 runs (162 atoms): 103 to 1,247 s each on 16 vCPUs (AMD EPYC, Intel Xeon).", "HSE06 single point, 4 runs (162 atoms): 404 to 486 s each on 16 vCPUs (AMD EPYC)."]}